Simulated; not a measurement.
{"formula": "ScMg3Rh3", "space_group": "Cmmm", "property": "plasma frequency and Fermi velocity", "method": {"name": "r²SCAN", "program": "The DFT code and BoltzTraP2 26.3.1", "known_error": "In our tests on 28 metals, its plasma frequencies missed the measured ones by 13% in the median and were mostly too high, most of all in the magnets Fe and FeSn, at 1.7 and 2.6 times the measured."}, "notes": ["BoltzTraP2 interpolated the bands from 383 irreducible k-points. The sums over the Fermi surface are at 300 K, without spin–orbit coupling. The plasma frequency is Drude's, unscreened. All electrons are taken to have one mean free path λ, which isn't calculated. Correlations that make electrons heavier are left out."], "structure": {"cell": {"a": 8.793, "b": 8.936, "c": 6.185}, "sites": [["Sc", "4i", 0, 0.2371, 0], ["Mg", "4g", 0.2494, 0, 0], ["Mg", "4h", 0.2512, 0, 0.5], ["Mg", "4j", 0, 0.2463, 0.5], ["Rh", "4k", 0, 0, 0.2527], ["Rh", "8m", 0.25, 0.25, 0.2512]], "relaxed_in": "r²SCAN", "starting_structure": "a calculated one from the Alexandria database"}, "values": {"plasma_frequency_eV": 4.65, "rms_fermi_velocity_1e5_m_per_s": 6.55, "resistivity_times_mean_free_path_1e-16_ohm_m2": 15.5, "lowest_plasma_frequency_eV": 4.53, "highest_plasma_frequency_eV": 4.76, "resistivity_times_mean_free_path_along_best_axis_1e-16_ohm_m2": 15.0, "resistivity_times_mean_free_path_along_worst_axis_1e-16_ohm_m2": 16.3}, "ground_state": {"method": "r²SCAN", "program": "dft", "energy_above_hull_meV_per_atom": 71, "magnetic_order": "none"}, "notes_on_the_results": {"notes": ["The plasma frequency is 4.76 eV along b, 4.65 along c and 4.53 along a, with a root mean square of 4.65. On their own k-mesh, these sums have 0.33 states per eV and atom at the Fermi level.", "The resistivity times λ is 15.0 × 10⁻¹⁶ Ω m² along c, 15.2 along b and 16.3 along a, with a harmonic mean of 15.5."]}, "run_times": {"this_property": ["r²SCAN single point with band energies, 5 runs (14 atoms, 200 k-points): from 5 s (bands at 63 k-points) to 28 s (bands at 320 k-points) on 16 vCPUs, summing to 93 s.", "BoltzTraP2, band interpolation and Boltzmann transport, 3 runs (14 atoms, 6 bands): from 6 s (63 irreducible k-points) to 7 s (383 irreducible k-points) on 4 vCPUs (Intel Xeon), summing to 19 s.", "Together these used 26 vCPU-minutes."]}}